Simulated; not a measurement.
{"formula": "Ba3Ta2S8", "space_group": "P2/m", "property": "band gap under pressure", "method": {"name": "r²SCAN+rVV10, from cells of slightly less and more volume with the shape and atoms relaxed, at 0 K", "program": "dft", "known_error": "In our tests of r²SCAN on nine mostly stiff crystals without moments, the gap's dE/d ln V was on average 1.0 eV from the measured one and its dE/dP 7 meV per GPa, though a soft crystal's error per GPa can be many times that."}, "notes": ["The slopes leave out spin–orbit coupling, which can change them."], "caution": "The crystal's structure or ground state is in some doubt; see the notes after the results.", "structure": {"cell": {"a": 11.969, "b": 6.859, "c": 12.598, "beta": 108.95}, "sites": [["Ba", "1a", 0, 0, 0], ["Ba", "2m", 0.0949, 0, 0.365], ["Ba", "2m", 0.4555, 0, 0.3095], ["Ba", "2n", 0.2205, 0.5, 0.6564], ["Ba", "2n", 0.3171, 0.5, 0.0363], ["Ta", "1d", 0.5, 0, 0], ["Ta", "1h", 0.5, 0.5, 0.5], ["Ta", "2m", 0.2292, 0, 0.8276], ["Ta", "2n", 0.2329, 0.5, 0.3235], ["S", "2m", 0.1757, 0, 0.6315], ["S", "2m", 0.3208, 0, 0.0461], ["S", "2n", 0.0764, 0.5, 0.3952], ["S", "2n", 0.4441, 0.5, 0.2991], ["S", "4o", 0.1148, 0.257, 0.8465], ["S", "4o", 0.1871, 0.2479, 0.1977], ["S", "4o", 0.3469, 0.254, 0.4845], ["S", "4o", 0.4086, 0.2421, 0.8541]], "relaxed_in": "r²SCAN+rVV10", "starting_structure": "a measured one from the Crystallography Open Database"}, "values": {"gap_slope_with_pressure_meV_per_GPa": -67.0, "gap_slope_with_log_volume_eV": 3.17, "least_direct_gap_slope_with_log_volume_eV": 2.63, "hydrostatic_bulk_modulus_GPa": 47.2}, "ground_state": {"method": "r²SCAN+rVV10", "program": "dft", "energy_above_hull_meV_per_atom": 0, "band_gap_eV": 0.92, "band_gap_with_spin_orbit_eV": 0.9, "magnetic_order": "none"}, "notes_on_the_results": {"notes": ["With 2% less and more volume (steps of 0.02 in ln V), and the shape and atoms relaxed, the pressure changes by +0.99 and −0.89 GPa, which is a bulk modulus of 47.2 GPa. Each 1% of volume changes a by 0.43%, b by 0.33% and c by 0.28%, and the angles too.", "The r²SCAN+rVV10 gap changes by −65 meV when squeezed and by +62 meV when stretched, so dE/d ln V is 3.17 eV and dE/dP is −67.0 meV per GPa.", "The least direct gap changes by −54 meV when squeezed and by +51 meV when stretched, so its dE/d ln V is 2.63 eV and its dE/dP is −55.7 meV per GPa.", "The remaining notes are on the crystal's structure and ground state.", "At its size, the gap in r²SCAN+rVV10 is typically 20 to 40% too narrow, by our tests, and can be under half the real one."]}, "run_times": {"this_property": ["r²SCAN+rVV10 relaxation in a fixed cell, 7 runs (39 atoms, 48 k-points): from 32 s (1 step) to 1.7 min (5 steps) on 16 vCPUs (AMD EPYC), summing to 8.3 min.", "r²SCAN+rVV10 single point with band energies, 3 runs (39 atoms, 32 k-points, bands at 42 k-points): 41 to 46 s each on 16 vCPUs (AMD EPYC), summing to 2.1 min.", "Together these used 2.8 vCPU-hours."]}}